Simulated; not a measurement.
{"formula": "CsLi2AcSb2", "space_group": "P-3m1", "property": "Bader charges", "method": {"name": "r²SCAN+rVV10, with Bader's analysis of the density", "program": "our DFT code", "known_error": "In our tests on over 100 crystals, our DFT code's and VASP's mean charges of an element differed by 0.01 e in the median, and by about 0.3 e at most, in perchlorates, where our DFT code's match a calculation with all the electrons."}, "notes": ["A Bader charge is not an oxidation state: in a salt it's usually smaller, and in an alloy it also counts how the atoms share the space.", "Our own script averages the atoms' charges, and gives any maximum of the density on a bond between two like atoms of a non-metal or metalloid to those atoms.", "The values leave out spin–orbit coupling.", "The remaining notes are on the crystal's structure and ground state.", "Without spin–orbit coupling, a narrow gap in r²SCAN+rVV10 of a compound of Sb, Te, Hg or Tl can be too wide as well as too narrow.", "With spin–orbit coupling a gap in r²SCAN+rVV10 is usually too narrow, so it needn't be nearer the real one than the gap without."], "structure": {"cell": {"a": 4.835, "c": 9.88}, "sites": [["Cs", "1a", 0, 0, 0], ["Li", "2d", "1/3", "2/3", 0.2724], ["Ac", "1b", 0, 0, 0.5], ["Sb", "2d", "1/3", "2/3", 0.7026]], "relaxed_in": "r²SCAN+rVV10", "starting_structure": "a calculated one from the Alexandria database"}, "values": {"mean_charges_e": {"Cs": 0.69, "Li": 0.86, "Ac": 1.73, "Sb": -2.07}, "mean_basin_volumes_Å3": {"Cs": 44.0, "Li": 4.4, "Ac": 28.6, "Sb": 59.3}}, "ground_state": {"method": "r²SCAN+rVV10", "program": "our DFT code", "energy_above_hull_meV_per_atom": 0, "magnetic_order": "none"}, "run_times": {"this_property": ["Our DFT code, r²SCAN+rVV10 single point with Bader charges (6 atoms, 243 k-points): 26 s on 4 vCPUs (Intel Xeon)."]}}